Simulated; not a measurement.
{"formula": "MgSnGe2O6", "space_group": "C2/c", "property": "Mössbauer parameters", "of": {"nucleus": "119Sn"}, "method": {"name": "r²SCAN", "program": "dft", "known_error": "In our tests its isomer shifts missed 27 measured ones by 0.12 mm/s on average, and its splittings were typically a quarter off, and too large for tin(II)."}, "notes": ["The parameters are for atoms at rest. Velocities are for the γ ray of 23.87 keV. The splitting has the sign of eQVzz, for the excited level's tabulated quadrupole moment Q of −132 mb (Stone, IAEA, INDC(NDS)-0833, 2021).", "The isomer shift is against CaSnO₃ or SnO₂, from the density at the nucleus by a straight line that is fitted to the measured shifts of 27 sites. How well it ranks similar crystals hasn't been tested.", "Spin–orbit coupling is left out, which can move the gradients at and beside Sn. In our tests it moved some heavy elements' by next to nothing, and Bi's in Bi₂Se₃ by over half.", "The remaining notes are on the crystal's structure and ground state.", "The gap in r²SCAN is typically 20 to 30% too narrow, by our tests."], "values": {"sites": {"Sn": {"isomer_shift_mm_per_s": 3.04, "quadrupole_splitting_mm_per_s": 2.11, "Vzz_1e21_V_per_m2": -25.3, "asymmetry": 0.19, "Vzz_axis": "along b"}}}, "structure": {"cell": {"a": 10.766, "b": 9.971, "c": 5.628, "beta": 108.81}, "sites": [["Mg", "4e", 0, 0.2109, 0.25], ["Sn", "4e", 0, 0.6352, 0.25], ["Ge", "8f", 0.2193, 0.0968, 0.7034], ["O", "8f", 0.0884, 0.2084, 0.6151], ["O", "8f", 0.1333, 0.3243, 0.1586], ["O", "8f", 0.1862, 0.0334, 0.3892]], "relaxed_in": "r²SCAN", "starting_structure": "a calculated one from the Alexandria database"}, "ground_state": {"method": "r²SCAN", "program": "dft", "energy_above_hull_meV_per_atom": 109, "magnetic_order": "none"}, "notes_on_the_results": {"notes": ["By Löwdin's projections, Sn's valence shell holds 1.66 s and 1.40 p electrons, of which the p orbital along the axis of Vzz holds 0.65 electrons, and the two across it 0.38 each on average. These counts move charge from anions to cations, so they compare only between sites with like neighbours, and to about 0.03 electron. In our tests such counts followed large changes of a gradient, but not always those of about 10%. In a few test crystals an s electron was worth about +3.6 mm/s of shift, and a p electron −0.4."]}, "run_times": {"this_property": ["r²SCAN single point with electric field gradients (20 atoms, 144 k-points): 8 s on 16 vCPUs (AMD EPYC).", "r²SCAN single point (20 atoms, 144 k-points): 19 s on 16 vCPUs (AMD EPYC).", "Together these used 7.2 vCPU-minutes."]}}